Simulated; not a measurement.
{"formula": "BaClF", "space_group": "P4/nmm", "property": "the elastic constants, and the bulk, shear and Young's moduli", "method": {"name": "small strains, starting from the crystal as relaxed in vdW-DF2", "program": "VASP 6.6.1", "run_in": "vdW-DF2", "as_run": ["VASP strained the relaxed crystal, in vdW-DF2."], "in_general": "The cell is strained slightly along each independent direction, its atoms are relaxed, and the elastic constants are read from the stresses, in the ground state's own method and magnetic order. The moduli are Hill's means for a dense polycrystal at 0 K. They say how a perfect crystal gives at first, and nothing of when it yields or breaks. Our DFT code, VASP or ABINIT gives the forces and stresses, and our own scripts fit the constants to them. Outside our DFT code they also relax the atoms, and they correct VASP's stress for its cutoff."}, "notes": ["VASP strained the relaxed crystal, in vdW-DF2."], "structure": {"origin_choice": 2, "cell": {"a": 4.484, "c": 7.423}, "sites": [["Ba", "2c", 0.25, 0.25, 0.2048], ["Cl", "2c", 0.25, 0.25, 0.6466], ["F", "2a", 0.75, 0.25, 0]], "relaxed_in": "vdW-DF2", "starting_structure": "a measured one from the Crystallography Open Database"}, "values": {"bulk_modulus_in_GPa": 43, "shear_modulus_in_GPa": 19, "Young's_modulus_in_GPa": 50}, "notes_on_the_results": {"notes": ["Elastic constants in GPa (atoms relaxed under strains of about 1%, x along a and y in the plane of a and b): C₁₁ = 70.5, C₁₂ = 24.3, C₁₃ = 34.1, C₃₃ = 61.6, C₄₄ = 18.7, C₆₆ = 22.5.", "A polycrystal, by Hill's mean: bulk modulus 43.1 GPa, shear modulus 19.0 GPa, Young's modulus 49.7 GPa, Poisson's ratio 0.31."]}, "run_times": {"this_calculation": ["The learned potential PET-OMat, finite-difference Hessian to precondition DFT's relaxation, 5 runs (6 atoms): 11 to 15 s each on 4 vCPUs (AMD EPYC), summing to 63 s.", "VASP, vdW-DF2 relaxation in a fixed cell for the elastic constants, 5 runs (6 atoms, 128 k-points): from 53 s (2 steps) to 2.1 min (3 steps) on 16 vCPUs, summing to 7.2 min.", "Together these used 2.0 vCPU-hours."]}}